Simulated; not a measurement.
{"formula": "La3Ag2Sn4", "space_group": "C2/m", "property": "electric field gradients and quadrupole couplings", "method": {"name": "r²SCAN", "program": "dft", "known_error": "In our tests on 74 crystals, 83 quadrupole couplings of various elements lay typically 10% from the measured ones, and within 25% four times in five, though small ones can be far off."}, "notes": ["The gradients are for atoms at rest. Vzz is the tensor's principal value of largest size. A coupling is the size of eQVzz/h, for the isotope's tabulated quadrupole moment Q (Stone, IAEA, INDC(NDS)-0833, 2021). A site's number counts its element's sites in the structure's order.", "Spin–orbit coupling is left out, which can move the gradients at and beside Sn. In our tests it moved some heavy elements' by next to nothing, and Bi's in Bi₂Se₃ by over half."], "caution": "Some of these results are doubtful; see the notes after them.", "values": {"sites": {"La1": {"Vzz_1e21_V_per_m2": -3.84, "asymmetry": 0.91, "Vzz_axis": "towards a neighbouring Sn", "isotope": "139La", "quadrupole_coupling_size_MHz": 19.1, "highest_NQR_line_MHz": 3.73}, "La2": {"Vzz_1e21_V_per_m2": 2.74, "asymmetry": 0.02, "Vzz_axis": "towards a neighbouring Ag", "isotope": "139La", "quadrupole_coupling_size_MHz": 13.6, "highest_NQR_line_MHz": 2.92}, "Ag": {"Vzz_1e21_V_per_m2": 3.14, "asymmetry": 0.09}, "Sn1": {"Vzz_1e21_V_per_m2": 14.7, "asymmetry": 0.36}, "Sn2": {"Vzz_1e21_V_per_m2": -19.0, "asymmetry": 0.35}}}, "structure": {"cell": {"a": 11.766, "b": 4.805, "c": 9.213, "beta": 107.46}, "sites": [["La", "2a", 0, 0, 0], ["La", "4i", 0.363, 0, 0.3135], ["Ag", "4i", 0.3231, 0, 0.6498], ["Sn", "4i", 0.0757, 0, 0.3964], ["Sn", "4i", 0.2937, 0, 0.9384]], "relaxed_in": "r²SCAN", "starting_structure": "a calculated one from the Alexandria database"}, "ground_state": {"method": "r²SCAN", "program": "dft", "energy_above_hull_meV_per_atom": 22, "magnetic_order": "none"}, "notes_on_the_results": {"notes": ["At Ag, Sn1 and Sn2, a coarser mesh of k-points may change the gradient by up to a quarter, or by 0.04 × 10²¹ V/m² where it is small.", "Where the asymmetry is near 1, Vzz's sign and axis say little."]}, "run_times": {"this_property": ["r²SCAN single point with electric field gradients, 2 runs (9 atoms): 27 s (810 k-points) and 46 s (1,680 k-points) on 16 vCPUs (AMD EPYC)."]}}